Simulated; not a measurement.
{"material": "amorphous In₇₄Sn₂₆ oxide", "nominal_atomic_percent": {"In": 28.14, "O": 61.98, "Sn": 9.89}, "how_its_cells_were_made": "The learned potential PET-MAD-S 1.6 cooled 6 melts of about 100 atoms (starting temperature 3600 to 4100 K) at 79 to 260 K/ps, with its pressure corrected to DFT's, to 45% of their starting temperature, and then to 300 K in a few ps. VASP, in r²SCAN+rVV10 without spin, then relaxed each glass's atoms and volume at 0 K. Springs kept the hot anions from pairing. So fast a quench leaves more disorder than a real glass has, and the composition may really crystallise or unmix.", "cell": "Number 3 of 6. One cell's values scatter about the glass's.", "atoms_in_the_cell": {"In": 28, "O": 62, "Sn": 10}, "structure": {"method": "A learned potential's quench, last relaxed in r²SCAN+rVV10 by our DFT code.", "cubic_cell_side_angstrom": 10.993, "positions_angstrom": {"In": [[2.77, 0.69, 1.58], [1.76, 1.73, 4.71], [10.91, 0.63, 9.45], [4.81, 7.46, 6.3], [9.0, 6.03, 8.77], [8.74, 2.72, 8.48], [5.95, 10.21, 4.79], [4.44, 5.66, 3.56], [5.11, 8.62, 1.37], [6.8, 5.95, 0.64], [2.68, 9.5, 9.95], [8.53, 8.18, 6.47], [10.69, 2.04, 1.43], [0.12, 6.24, 4.33], [9.0, 0.58, 5.97], [3.09, 4.1, 6.29], [7.69, 2.35, 0.4], [8.46, 9.21, 10.4], [7.89, 0.05, 2.46], [4.47, 3.68, 0.84], [5.5, 0.54, 10.0], [3.5, 6.31, 9.42], [10.01, 5.86, 0.89], [2.85, 1.84, 8.96], [0.41, 8.47, 7.93], [7.05, 4.59, 5.94], [8.31, 3.97, 2.94], [7.55, 7.42, 3.5]], "O": [[1.2, 7.99, 4.99], [3.69, 9.96, 2.33], [10.76, 1.85, 5.27], [4.72, 9.36, 7.29], [10.3, 9.64, 6.5], [4.48, 0.66, 5.19], [5.19, 3.9, 6.95], [4.39, 2.85, 9.95], [10.24, 4.02, 1.85], [8.39, 5.16, 10.56], [5.29, 5.2, 10.29], [1.62, 8.44, 0.45], [9.6, 7.93, 0.71], [3.82, 5.89, 5.48], [9.38, 10.75, 4.05], [7.08, 10.27, 9.22], [6.59, 0.64, 0.78], [7.89, 7.86, 8.5], [3.36, 4.86, 2.04], [6.72, 7.99, 10.96], [7.55, 4.68, 7.99], [4.47, 8.74, 4.7], [6.59, 3.85, 1.36], [7.52, 9.97, 6.08], [2.17, 5.17, 10.74], [0.81, 9.58, 2.85], [9.65, 0.99, 7.9], [10.83, 6.03, 9.85], [8.71, 2.0, 2.28], [3.3, 0.52, 10.62], [2.43, 2.0, 6.78], [5.18, 6.88, 8.26], [1.08, 2.55, 9.71], [10.1, 6.95, 7.2], [10.35, 4.07, 7.92], [9.48, 7.78, 4.4], [0.73, 0.31, 0.46], [3.08, 7.28, 2.98], [6.9, 2.37, 9.39], [1.89, 10.7, 8.31], [6.89, 6.85, 5.54], [6.74, 1.05, 3.99], [6.74, 9.3, 2.93], [2.55, 4.78, 8.17], [9.56, 2.14, 10.46], [4.72, 9.47, 10.27], [9.23, 10.49, 0.96], [10.53, 9.51, 9.62], [1.36, 1.7, 2.69], [8.36, 2.73, 6.28], [3.41, 3.16, 4.45], [9.13, 4.85, 4.77], [0.94, 4.61, 5.39], [4.38, 1.99, 2.12], [2.28, 7.89, 8.58], [8.31, 5.96, 2.28], [5.79, 6.77, 2.42], [6.2, 4.02, 4.09], [2.06, 10.55, 5.16], [4.55, 0.93, 8.14], [0.54, 6.44, 2.28], [3.89, 7.23, 0.29]], "Sn": [[5.76, 3.93, 8.83], [3.42, 10.96, 6.8], [10.75, 9.41, 4.56], [10.96, 9.4, 0.96], [10.26, 3.62, 5.92], [5.12, 2.21, 3.97], [2.67, 9.01, 3.82], [2.29, 6.53, 1.3], [5.98, 8.61, 8.96], [0.91, 4.48, 9.29]]}}, "density": {"method": "The volume that VASP's r²SCAN+rVV10 gave after the learned potential's quench.", "known_error": "It was 4% from the measured density (root mean square) in 45 oxide glasses and dense films.", "g_per_cm3": 6.74}, "thermal_conductivity": {"method": "Calculated by the harmonic theory of Allen and Feldman, in r²SCAN+rVV10 without spin, by our plane-wave PAW DFT code. That relaxed the cell's atoms again at its volume, to 0.003 eV/Å, and found its force constants by perturbation theory, at 500 eV and Γ. They were interpolated to 4×4×4 wavevectors, with the long-ranged forces of the Born charges. A mode's diffusivity sums its couplings to the others by the heat flux, and we gave that sum's delta function a Gaussian's standard deviation of 1 meV, which is four spacings of the lower half of the modes. The modes have Bose–Einstein statistics, and the structure is frozen at every temperature. Anharmonicity, the long free paths of sound waves, any electrons' heat and a film's interfaces are left out.", "known_error": "It usually reads low, and it failed its check on films. For about 55 bulk oxide glasses at room temperature, it gave a median 0.8 of the measured value, and 0.65 to 1.1 for eight in ten. About a quarter of those were measured as diffusivities, which we multiplied by our own heat capacities. For 19 oxide and nitride films the median was 0.8 too, but that range was 0.5 to 1.6, and it predicted the changes between one laboratory's films no better than assuming none. In–Zn and In–Ga–Zn oxides read 0.45 to 0.75, and no oxide of Hf or Zr could be checked. Other temperatures are nearly unchecked, and the cold values can be much lower still, as Si₃N₄'s was at 100 K.", "at_300_k_w_per_m_k": 0.767, "along_x_y_and_z_at_300_k_w_per_m_k": [0.795, 0.72, 0.785], "by_temperature_w_per_m_k": {"100 K": 0.432, "150 K": 0.565, "200 K": 0.658, "250 K": 0.722, "300 K": 0.767, "400 K": 0.82, "500 K": 0.85, "600 K": 0.867}}, "dielectric_response": {"method": "Perturbation theory in r²SCAN+rVV10 by our DFT code, on a shifted 2×2×2 mesh, with the ions' part from the harmonic modes at Γ. One soft mode can dominate that part in a cell.", "known_error": "These weren't themselves checked against measurements. In 356 oxide cells both constants were a median 2% above those of a method in VASP, whose static constant erred by about 25% against measured oxides. That one was 1.6 to 1.8 times too high for five of nine films with much La or Zr, and only 0.4 to 0.6 of the four highest measured constants, those of Nb₂O₅, SrTa₂O₆, LaLuO₃ and a bismuth borate.", "electronic_dielectric_constant": 4.49, "static_dielectric_constant": 16.0, "mean_born_charges_e": {"In": 3.29, "O": -2.13, "Sn": 3.96}}, "notes_on_the_results": {"remarks": ["1 of the 6 melts showed Bragg peaks at first, and ended amorphous only when cooled again, faster."]}, "run_times": ["r²SCAN+rVV10 relaxation, perturbation theory with a field and Allen–Feldman sums in our DFT code (100 atoms): 710 s on 16 vCPUs (AMD EPYC)."]}